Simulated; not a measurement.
{"material": "amorphous Si₆₁Y₃₉ oxynitride with 29% N", "nominal_atomic_percent": {"N": 17.74, "O": 43.44, "Si": 23.68, "Y": 15.14}, "how_its_cells_were_made": "The learned potential PET-MAD-S 1.6 cooled 6 melts of about 99 atoms (starting temperature 3400 to 4300 K) at 76 to 96 K/ps, with its pressure corrected to DFT's, to 45% of their starting temperature, and then to 300 K in a few ps. VASP, in r²SCAN+rVV10 without spin, then relaxed each glass's atoms and volume at 0 K. Springs kept the hot anions from pairing. So fast a quench leaves more disorder than a real glass has, and the composition may really crystallise or unmix.", "cells": 6, "density": {"method": "The volume that VASP's r²SCAN+rVV10 gave after the learned potential's quench.", "known_error": "It was 4% from the measured density (root mean square) in 45 oxide glasses and dense films.", "g_per_cm3": 3.86}, "thermal_conductivity": {"method": "Calculated by the harmonic theory of Allen and Feldman, in r²SCAN+rVV10 without spin, by our plane-wave PAW DFT code. That relaxed each cell's atoms again at its volume, to 0.003 eV/Å, and found its force constants by perturbation theory, at 500 eV and Γ. They were interpolated to 4×4×4 wavevectors, with the long-ranged forces of the Born charges. A mode's diffusivity sums its couplings to the others by the heat flux, and we gave that sum's delta function a Gaussian's standard deviation of 1.4 meV, which is four spacings of the lower half of the modes. The modes have Bose–Einstein statistics, and the structure is frozen at every temperature. Anharmonicity, the long free paths of sound waves, any electrons' heat and a film's interfaces are left out.", "known_error": "It usually reads low, and it failed its check on films. For about 55 bulk oxide glasses at room temperature, it gave a median 0.8 of the measured value, and 0.65 to 1.1 for eight in ten. About a quarter of those were measured as diffusivities, which we multiplied by our own heat capacities. For 19 oxide and nitride films the median was 0.8 too, but that range was 0.5 to 1.6, and it predicted the changes between one laboratory's films no better than assuming none. In–Zn and In–Ga–Zn oxides read 0.45 to 0.75, and no oxide of Hf or Zr could be checked. Other temperatures are nearly unchecked, and the cold values can be much lower still, as Si₃N₄'s was at 100 K.", "numerical_tests": "In tests on three to fourteen oxide cells each, other k-points, a higher cutoff or HSE06 moved the value at 300 K by under 2%. Twice the atoms moved Al₂O₃'s by 2%, and SiO₂'s by −1 ± 8%. VASP's force constants, with our own sum, agreed within 3% in two cells.", "cautions": ["Some of these results are doubtful; see the notes after them."], "at_300_k_w_per_m_k": 0.797, "its_standard_error_over_the_cells": 0.01, "by_cell_at_300_k_w_per_m_k": {"1": 0.763, "2": 0.85, "3": 0.779, "4": 0.775, "5": 0.785, "6": 0.832}, "thermal_diffusivity_at_300_k_mm2_per_s": 0.374, "by_temperature_w_per_m_k": {"100 K": 0.398, "150 K": 0.553, "200 K": 0.661, "250 K": 0.739, "300 K": 0.797, "400 K": 0.875, "500 K": 0.922, "600 K": 0.952}, "notes_on_the_results": {"cautions": ["In cell 1, some interpolated modes away from Γ are imaginary, and are left out."]}}, "minimum_thermal_conductivity": {"method": "Cahill and Pohl's formula, for comparison, with the speeds of sound from Voigt's averages of VASP's r²SCAN+rVV10 elastic constants. For those a learned potential proposed how the ions follow a strain.", "known_error": "For about 75 oxides and nitrides, the value at 300 K was a median 1.0 times the measured one, and 0.7 to 1.6 for eight in ten. Such cells' Young's moduli average about a fifth under the measured ones, so the speeds are probably a tenth low.", "longitudinal_and_transverse_speeds_km_per_s": [6.34, 3.38], "at_300_k_w_per_m_k": 1.1, "at_high_temperature_w_per_m_k": 1.3}, "thermodynamics": {"method": "Our harmonic sums over the same r²SCAN+rVV10 modes of our DFT code, at constant volume.", "known_error": "They weren't checked against measurements. They leave out anharmonicity, expansion, the glass transition and the configurational entropy.", "heat_capacity_j_per_g_k": {"100 K": 0.204, "150 K": 0.319, "200 K": 0.414, "250 K": 0.49, "300 K": 0.552, "400 K": 0.641, "500 K": 0.698, "600 K": 0.735}, "vibrational_entropy_at_300_k_j_per_k_and_mole_of_atoms": 15.7, "zero_point_energy_mev_per_atom": 89.9}, "vibrations": {"method": "Our sums over the same harmonic r²SCAN+rVV10 modes and Allen–Feldman diffusivities of our DFT code, with the cells pooled. A participation ratio is 1 where all atoms share a mode's energy equally.", "known_error": "They weren't checked against measurements. In four cells of various glasses, VASP's wavenumbers agreed within about 5 cm⁻¹ (root mean square). So small a cell describes the lowest band poorly, and overstates a localised mode's participation ratio.", "columns": ["per cent of the modes", "their mean diffusivity in mm²/s", "per cent of the conductivity at 300 K", "their mean participation ratio at Γ", "per cent of the infrared intensity at Γ, by the Born charges of every cell"], "by_wavenumber_per_cm": {"0 to 100": [5.5, 0.782, 17.4, 0.21, 0.7], "100 to 200": [14.9, 0.502, 29.3, 0.3, 4.2], "200 to 300": [14.4, 0.375, 19.7, 0.42, 6.6], "300 to 400": [13.1, 0.303, 12.9, 0.42, 6.8], "400 to 500": [11.9, 0.288, 9.6, 0.4, 10.6], "500 to 600": [8.8, 0.247, 5.2, 0.34, 7.7], "600 to 700": [5.3, 0.155, 1.6, 0.23, 4.9], "700 to 800": [5.1, 0.135, 1.1, 0.17, 9.1], "800 to 900": [6.6, 0.14, 1.1, 0.15, 16.9], "900 to 1000": [7.7, 0.183, 1.3, 0.18, 17.5], "1000 to 1100": [4.6, 0.212, 0.7, 0.12, 9.7], "1100 to 1200": [1.7, 0.128, 0.1, 0.04, 4.2], "1200 to 1300": [0.4, 0.062, 0.0, 0.02, 0.9], "1300 to 1400": [0.1, 0.013, 0.0, 0.02, 0.1]}}, "dielectric_response": {"method": "Perturbation theory in r²SCAN+rVV10 by our DFT code, on a shifted 2×2×2 mesh, with the ions' part from the harmonic modes at Γ. One soft mode can dominate that part in a cell, so these are medians over every cell.", "known_error": "These weren't themselves checked against measurements. In 356 oxide cells both constants were a median 2% above those of a method in VASP, whose static constant erred by about 25% against measured oxides. That one was 1.6 to 1.8 times too high for five of nine films with much La or Zr, and only 0.4 to 0.6 of the four highest measured constants, those of Nb₂O₅, SrTa₂O₆, LaLuO₃ and a bismuth borate.", "electronic_dielectric_constant": 3.51, "static_dielectric_constant": 11.7, "mean_born_charges_e": {"N": -2.37, "O": -2.06, "Si": 3.17, "Y": 3.71}}, "run_times": ["r²SCAN+rVV10 relaxation, perturbation theory with a field and Allen–Feldman sums in our DFT code, 6 runs (98 to 103 atoms): 268 to 539 s each on 16 vCPUs (AMD EPYC)."]}